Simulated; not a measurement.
{"formula": "C3H5N2O4PZn", "space_group": "P2_1/c", "property": "relaxed structure and formation energy", "method": {"name": "r²SCAN+rVV10", "program": "dft", "known_error": "On molecular and organic crystals with hydrogen in our tests, none with a Hubbard U, it put 14 formation energies 0.1 eV per atom below their measured enthalpies, and made volumes 5% too small, on average. Its competing phases and elements may have used any of our builds. Put on one zero, their energies agreed within 0.13 meV per atom in nine of ten, but about one magnetic run in fifty ended in another state."}, "notes": ["The hull is built from a list of measured and predicted phases of these elements, in the same method. Most of those were relaxed by a learned potential and then loosely by DFT, which in a few left the potential's cell as it was.", "The formation energy leaves out zero-point energy, which matters with so much hydrogen, and in our tests those of compounds rich in N–H bonds lay 0.06 to 0.19 eV per atom below their measured enthalpies.", "An organic compound can lie far above the hull and still keep, since its bonds change only over high barriers.", "The groups are judged by their atoms' distances, and leave out bonds to metals.", "A label such as C1 counts that element's sites, in the structure's order.", "The gap in r²SCAN+rVV10 is typically 20 to 30% too narrow, by our tests."], "structure": {"cell": {"a": 5.069, "b": 7.56, "c": 17.258, "beta": 90.96}, "sites": [["Zn", "4e", 0.1742, 0.1424, 0.42], ["C", "4e", 0.0876, 0.1482, 0.2489], ["C", "4e", 0.2013, 0.2033, 0.182], ["C", "4e", 0.444, 0.2086, 0.7818], ["P", "4e", 0.3259, 0.7394, 0.9868], ["O", "4e", 0.1926, 0.6893, 0.0621], ["O", "4e", 0.2086, 0.5849, 0.4509], ["O", "4e", 0.2804, 0.6035, 0.9226], ["O", "4e", 0.3782, 0.2264, 0.9975], ["N", "4e", 0.241, 0.2043, 0.311], ["N", "4e", 0.4248, 0.2065, 0.7041], ["H", "4e", 0.0903, 0.5727, 0.243], ["H", "4e", 0.1449, 0.1865, 0.122], ["H", "4e", 0.2684, 0.4734, 0.4761], ["H", "4e", 0.3967, 0.6502, 0.6848], ["H", "4e", 0.4441, 0.6544, 0.8347]], "relaxed_in": "r²SCAN+rVV10", "before_relaxation": {"source": "a measured one from the Crystallography Open Database", "space_group": "P2_1/c", "cell": {"a": 5.197, "b": 7.697, "c": 17.336, "beta": 90.62}, "sites": [["Zn", "4e", 0.1866, 0.1358, 0.4198], ["C", "4e", 0.0987, 0.1384, 0.2462], ["C", "4e", 0.2066, 0.191, 0.1818], ["C", "4e", 0.4415, 0.222, 0.7794], ["P", "4e", 0.3172, 0.7377, 0.9905], ["O", "4e", 0.1697, 0.6871, 0.0607], ["O", "4e", 0.2065, 0.5912, 0.4528], ["O", "4e", 0.2918, 0.6059, 0.9255], ["O", "4e", 0.4032, 0.2247, 0.9881], ["N", "4e", 0.2464, 0.1921, 0.3096], ["N", "4e", 0.4212, 0.2197, 0.7012], ["H", "4e", 0.0564, 0.5736, 0.251], ["H", "4e", 0.1444, 0.1699, 0.1309], ["H", "4e", 0.2158, 0.5095, 0.4848], ["H", "4e", 0.4233, 0.6693, 0.6916], ["H", "4e", 0.4718, 0.6693, 0.8308]]}}, "values": {"formation_energy_eV_per_atom": -0.919, "energy_above_hull_meV_per_atom": 124, "cohesive_energy_eV_per_atom": 4.73, "band_gap_eV": 5.02, "gap_is_direct": false, "least_direct_gap_eV": 5.19, "density_g_per_cm3": 2.3, "volume_Å3_per_atom": 10.33, "magnetic_order": "none", "covalent_groups_of_non_metals_per_formula_unit": {"C3H4N2": 1, "HPO4": 1}, "dimensions_of_bonding": 1, "is_polar": false, "nearest_neighbours_Å": {"O–H": 0.99, "N–H": 1.03, "C–H": 1.08, "C–N": 1.33, "P–O": 1.52, "Zn–O": 1.92}, "neighbours": {"Zn": "3 O (1 at 1.92, 1 at 1.94 and 1 at 1.95 Å) and 1 N at 1.97 Å [ZnO₃N tetrahedron, angles 101 to 116°]", "C1 and C2": "1 H at 1.08 Å, 1 C at 1.37 Å and 1 N at 1.37 to 1.38 Å (C–C–N 106 to 109°)", "C3": "1 H at 1.08 Å and 2 N at 1.33 and 1.34 Å (N–C–N 110°)", "P": "4 O at 1.52 to 1.58 Å", "O1, O3 and O4": "1 P at 1.52 to 1.54 Å and 1 Zn at 1.92 to 1.95 Å (P–O–Zn 123 to 135°)", "O2": "1 H at 0.99 Å and 1 P at 1.58 Å", "N1": "2 C at 1.33 and 1.38 Å (107° apart) and 1 Zn at 1.97 Å", "N2": "1 H at 1.03 Å and 2 C at 1.34 and 1.37 Å (C–N–C 109°)", "H1, H2 and H4": "1 C at 1.08 Å", "H3": "1 O at 0.99 Å, facing 1 O at 1.65 Å (O–H···O 167°)", "H5": "1 N at 1.03 Å, facing 1 O at 1.78 Å (N–H···O 162°)"}, "shortest_distances_of_other_pairs_Å": {"Zn–Zn": 3.94}, "lowest_mixture_of_other_formulas": [{"formula": "NH4ZnPO4", "space_group": "P6_3", "share_of_atoms": 0.458, "formation_energy_eV_per_atom": -1.46}, {"formula": "NH4Zn(NH3)PO4", "space_group": "P2_1/c", "share_of_atoms": 0.312, "formation_energy_eV_per_atom": -1.19}, {"formula": "C", "share_of_atoms": 0.188}, {"formula": "N2", "space_group": "P4_2/mnm", "share_of_atoms": 0.042, "formation_energy_eV_per_atom": -0.047, "structure_is_from": "the Materials Project"}], "energy_above_that_mixture_meV_per_atom": 124}, "measured": ["Measured at 130 K: a = 5.197 Å, b = 7.697 Å, c = 17.336 Å and β = 90.62° (Choudhury et al., Journal of Materials Chemistry, 2001; COD 7204955). The relaxed volume is 4.6% smaller. In the measured cell, the relaxed fractional coordinates put every atom but H within 0.21 Å of its measured place, and every H within 0.42 Å. A measured place of H is often rough, above all where it was found with X-rays, which hardly see H and put it too near the atom that it is bonded to."], "notes_on_the_results": {"notes": ["DFT reaches this structure both by itself and after a learned potential has taken the relaxation's first steps. No distortion of lower symmetry was looked for, except any that an order of spins or orbitals brings, so the crystal may be unstable against one.", "Through its 3 O and 1 N, Zn shares corners with 3 P. Through its 4 O, P shares corners with 3 Zn. That count leaves out C.", "The strongest bonds, judged by their lengths, form chains, and the shortest contact between those is O–H at 1.65 Å. Between atoms other than H it is O–O at 2.63 Å.", "The formation energy is relative to hcp Zn, graphite, black P (measured enthalpies usually start from red P or else from white P, which lies higher), O₂ molecules, N₂ molecules and H₂ molecules.", "No other structure of this formula was found to lie lower.", "No moments survive from a start with parallel spins.", "The band gap is indirect, from the zone-boundary point k = (0.5, 0, 0) to Γ. The least direct gap lies at a point near k = (0.45, 0, 0.17). Here k is in the reciprocal axes of the conventional cell."]}, "run_times": {"relaxation_and_ground_state": ["The learned potential PET-MAD, first guess at the structure, which DFT may not use (64 atoms): 69 s on 4 vCPUs (AMD EPYC).", "r²SCAN+rVV10 single point, 2 runs (64 atoms, 18 k-points, spin-polarised): 16 to 18 s each on 16 vCPUs (AMD EPYC).", "r²SCAN+rVV10 relaxation, 4 runs (64 atoms): from 11 s (12 k-points, 7 steps) to 36 s (18 k-points, 11 steps) on 16 vCPUs (AMD EPYC), summing to 96 s.", "r²SCAN+rVV10 single point with band energies, 3 runs (64 atoms, 18 k-points): from 17 s (bands at 22 k-points) to 24 s (bands at 48 k-points) on 16 vCPUs (AMD EPYC), summing to 60 s.", "Together these used 55 vCPU-minutes."]}}